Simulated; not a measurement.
{"defect": "interstitial O", "place": "2.2 Å from the electrode's outer plane at interface 2", "stack": "amorphous HfO₂ between W(110) electrodes", "series": ["Interstitial O, in a stack of amorphous HfO₂ between W(110) electrodes, by its depth", "Interstitial O at the interface, for amorphous HfO₂ between electrodes, by the electrode", "Interstitials at interface 2, in a stack of amorphous HfO₂ between W(110) electrodes, by the element"], "model": "The clean cell has 236 atoms and an area of 114 Å², with sides of 10.4 and 11.0 Å. It repeats the electrode and the oxide with no vacuum, so it's a shorted capacitor with two interfaces, whose outer planes of metal are 19.4 Å apart. The electrode is 5 atomic planes of bcc W(110). It has r²SCAN's lattice. The oxide has its exact formula, with no further oxygen for the electrode. So thin a glass lies partly in layers along the electrodes. In r²SCAN this glass's bands lie about 0.3 eV lower in its middle than near its faces, which a charged defect feels, and which the given edges average out. The learned potential PET-MAD melted the oxide and cooled it over 19 ps to its bulk's density, with springs that kept the electrode whole and the layers from mixing. r²SCAN took one of 2 such stacks, in which less space charge was frozen than in the lowest, moved oxygen between its faces and its middle to let out a frozen charge, tried 56 local disturbances on it (none of the last round lowered it by over 0.06 eV), and relaxed its atoms and period. It is one model, and a real interface has many structures. A barrier comes from a straight line through the oxide's inner potentials, extended towards the metal, though in a glass they can bend. ", "method": "Plane-wave PAW DFT, with waves that fade out about a cutoff of 510 eV and end at 561, a shifted 2×2×1 k-mesh and 0.2 eV of Gaussian smearing, extrapolated to none. The meta-GGA r²SCAN relaxed all the atoms. The screened hybrid HSE06, the meta-GGA LAK and the GGA PBEsol are single points on its structures. Each functional's last run had a search for lower electronic states, and a free spin unless a note says otherwise. A hybrid gives the oxide the widest gap of these, and is the least suited to the metal. The learned potential PET-MAD tried it in 14 voids of this region, and relaxed 29 more starts around the best. r²SCAN relaxed 5 of the resulting forms. Before r²SCAN's lowest form was chosen, another learned potential relaxed 64 distortions of the best so far, and r²SCAN relaxed 3 of the new forms that it gave. The lattice is the clean stack's. Every formation energy includes r²SCAN's step to a 4×4×1 mesh, which is +0.00 eV. The oxide's band edges are its bulk's in the same functional, lined up by the potential at its inner atoms. A glass's lie in the tails of its bands. The cell is neutral, so any charge on the defect comes from the electrodes, whose Fermi level sets it. Every value is for this cell's 8.8 × 10¹³ defects per cm², with no correction to a lone defect. Inside the oxide that density favours smaller charges, lowers a positive defect's levels and raises a negative one's. No value has vibrations or temperature.", "known_errors": "Against 10 measured barriers for electrons, in stacks with stoichiometric interfaces, HSE06 was 1.34 eV off on average (42% of their size), mostly too low. That failed our check, as it did no better between like cases than predicting no change. Against 8 measured barriers for electrons, in stacks with oxidised interfaces, HSE06 was 0.80 eV off on average (25% of their size), mostly too low. That failed our check, as it did no better between like cases than predicting no change. A defect's shift of the barrier had the measured sign in 9 of 9 cases in HSE06, as a median over sites, though 7 of those medians were under 0.1 eV. No formation energy or size of a shift was checked. Where this model's barriers differ from a real gate's, a defect inside the oxide can take another charge there, and its energy differs by about its charge times that. In r²SCAN, doubling the cell's area (at one k-point) lowered the formation energies of charged defects inside the oxide by 0.07 to 0.21 eV in HfO₂ (four cases, averaging 3.5% of their mean size) and by 0.4 to 0.5 eV in SiO₂ (three, 23%). It moved two in amorphous Al₂O₃ by −0.1 and +0.7 eV, the second of which had rebuilt the small cell's glass, and two at an interface by up to 0.06 eV. A harder search, from other random starts, agreed within 0.02 eV in 22 of 23 sampled cases, and lowered one O vacancy in a glass by 1.4 eV (23%). Both used only PET-MAD. Further starts from another learned potential lowered 5 of 50 cases by over 0.1 eV, by a median of 0.4 eV (19%) and up to 4.8, and the method says whether this case had those. No search annealed, so a lower form can still be missed, above all in a glass.", "notes": ["In r²SCAN O129 has left its site, 2.2 Å from the electrode's outer plane at interface 2, for a place 2.0 Å away and 1.3 Å from the electrode's outer plane at interface 2. So the values are of the defect together with that rearrangement.", "In r²SCAN the bonding also changed over 5 Å from the defect (5 bonds), which is particular to this model, and the bands' shifts include that dipole. Atoms there moved by up to 1.0 Å, so in another cell the energy could differ by half an eV or more.", "The barrier's shift is this form's, and not the defect's in general. In r²SCAN another form is 0.05 eV higher, and at this cell's density shifts it by +0.28 eV instead of +0.12."], "conventions": "A formation energy exchanges atoms with O₂ molecules. Edges and peaks count from the Fermi level, and the near atoms' places from the defect, with z rising through the oxide from interface 1 to 2. The barrier runs from the Fermi level to the oxide's conduction edge. The bands' shift fades towards a far electrode because the two are shorted. The barrier's shift follows that of the bands back to the nearer interface, and a positive one raises the electrode's effective work function. A peak is one in the density of Kohn–Sham states on the oxide's atoms near the defect, between −5 and +2.8 eV, and isn't a charge transition level. An orbital of both spins that lay wholly on those atoms would count as two states.", "formation_energy_eV": {"HSE06": -4.65, "LAK": -5.05, "r²SCAN": -4.94, "PBEsol": -4.69}, "electron_barrier_of_the_clean_interface_eV": {"HSE06": 1.48, "LAK": 1.19, "r²SCAN": 1.14, "PBEsol": 0.95}, "shift_of_that_barrier_eV": {"HSE06": 0.13, "LAK": 0.13, "r²SCAN": 0.12, "PBEsol": 0.1}, "agreement_of_the_functionals": {"formation_energy": "the same sign in all, with a spread of 0.40 eV, or 8% of its mean size", "shift_of_the_barrier": "the same sign in all, with a spread of 0.03 eV, or 25% of its mean size"}, "relaxed_structure": {"r²SCAN": {"bonds_angstrom": {"O237": {"Hf142": 2.02, "Hf109": 2.04, "W12": 2.1}}, "new_bonds_between_host_atoms_angstrom": {"W9–O129": 2.04, "W13–O129": 2.11, "W73–O197": 2.34, "O103–Hf109": 2.1, "Hf117–O137": 2.47, "O138–Hf209": 2.08, "O181–Hf188": 2.52, "O212–Hf220": 2.41}, "broken_bonds_angstrom": {"W1–O185": 3.23, "O103–Hf226": 3.62, "O129–Hf201": 3.53, "O137–Hf160": 3.42, "O138–Hf142": 3.31, "Hf139–O197": 3.26, "O156–Hf201": 3.0}, "largest_move_of_a_host_atom_angstrom": {"within 5 Å": 1.95, "beyond": 0.98}, "near_atoms_angstrom": {"O237": [0.0, 0.0, 0.0], "Hf142": [1.07, -1.69, -0.33], "Hf109": [-1.71, 0.92, -0.64], "W12": [-0.1, -0.01, 2.09], "O138": [-1.6, -0.67, -2.02], "O178": [2.66, -0.32, 0.11], "O163": [-2.57, -0.59, 0.57], "O103": [-0.67, 2.46, -1.61], "O171": [1.95, 1.91, -1.32], "O91": [1.84, -1.14, -2.31], "O185": [-0.3, -3.11, -0.99], "Hf227": [-2.24, -2.33, -0.69], "W16": [2.44, -0.56, 2.18], "O129": [-2.34, 2.23, 0.91], "Hf201": [0.76, 3.31, -0.38], "W8": [-0.49, 2.75, 2.17], "W1": [-0.02, -2.77, 2.21]}}}, "other_minima_without_the_electronic_search": {"r²SCAN": [{"eV_higher": 0.05, "bonded_to": "two Hf and one W"}, {"eV_higher": 0.14, "bonded_to": "two Hf and one W"}, {"eV_higher": 0.81, "bonded_to": "two W and one Hf"}, {"eV_higher": 0.87, "bonded_to": "two Hf and one W"}, {"eV_higher": 0.92, "bonded_to": "two W and one Hf"}]}, "electrons": {"HSE06": {"oxide_edges_nearest_the_defect_in_the_clean_stack_eV": {"valence": -4.07, "conduction": 1.48}, "those_edges_as_the_layer_of_defects_shifts_them_eV": {"valence": -4.01, "conduction": 1.54}, "peaks_that_it_adds_in_that_gap": "none found", "bader_electrons_gained_by_the_electrode": -0.95, "bader_charges": {"O237": -1.35, "Hf142": 2.47, "Hf109": 2.7, "W12": 0.35}, "their_changes_from_the_clean_stack": {"Hf142": 0.04, "Hf109": 0.29, "W12": 0.61}, "spin_on_the_near_atoms_muB": 0.0, "shift_of_the_oxide's_bands_eV_by_distance_from_that_interface": {"5 Å": 0.06, "8 Å": 0.03, "10 Å": 0.09, "13 Å": 0.02, "16 Å": 0.0}}, "LAK": {"oxide_edges_nearest_the_defect_in_the_clean_stack_eV": {"valence": -3.39, "conduction": 1.2}, "those_edges_as_the_layer_of_defects_shifts_them_eV": {"valence": -3.33, "conduction": 1.25}, "peaks_that_it_adds_in_that_gap": "none found", "bader_electrons_gained_by_the_electrode": -0.97, "bader_charges": {"O237": -1.35, "Hf142": 2.49, "Hf109": 2.71, "W12": 0.35}, "their_changes_from_the_clean_stack": {"Hf142": 0.05, "Hf109": 0.29, "W12": 0.61}, "spin_on_the_near_atoms_muB": 0.0, "shift_of_the_oxide's_bands_eV_by_distance_from_that_interface": {"5 Å": 0.05, "8 Å": 0.03, "10 Å": 0.09, "13 Å": 0.02, "16 Å": -0.02}}, "r²SCAN": {"oxide_edges_nearest_the_defect_in_the_clean_stack_eV": {"valence": -3.3, "conduction": 1.14}, "those_edges_as_the_layer_of_defects_shifts_them_eV": {"valence": -3.25, "conduction": 1.2}, "peaks_that_it_adds_in_that_gap": "none found", "bader_electrons_gained_by_the_electrode": -0.94, "bader_charges": {"O237": -1.32, "Hf142": 2.42, "Hf109": 2.65, "W12": 0.34}, "their_changes_from_the_clean_stack": {"Hf142": 0.04, "Hf109": 0.29, "W12": 0.6}, "spin_on_the_near_atoms_muB": 0.0, "shift_of_the_oxide's_bands_eV_by_distance_from_that_interface": {"5 Å": 0.05, "8 Å": 0.03, "10 Å": 0.08, "13 Å": 0.02, "16 Å": -0.01}}, "PBEsol": {"oxide_edges_nearest_the_defect_in_the_clean_stack_eV": {"valence": -2.94, "conduction": 0.95}, "those_edges_as_the_layer_of_defects_shifts_them_eV": {"valence": -2.91, "conduction": 0.99}, "peaks_that_it_adds_in_that_gap": "none found", "bader_electrons_gained_by_the_electrode": -0.89, "bader_charges": {"O237": -1.27, "Hf142": 2.3, "Hf109": 2.53, "W12": 0.34}, "their_changes_from_the_clean_stack": {"Hf142": 0.03, "Hf109": 0.29, "W12": 0.57}, "spin_on_the_near_atoms_muB": 0.0, "shift_of_the_oxide's_bands_eV_by_distance_from_that_interface": {"5 Å": 0.04, "8 Å": 0.02, "10 Å": 0.07, "13 Å": 0.01, "16 Å": -0.02}}}, "run_times": ["survey of an interstitial's places with the learned potential PET-MAD (237 atoms): 147 s on 16 vCPUs (AMD EPYC).", "search of the defect's forms with the learned potential PET-MAD (237 atoms): 378 s on 16 vCPUs (AMD EPYC).", "relaxation with r²SCAN, 10 runs (236 to 237 atoms): 138 to 875 s each on 16 vCPUs (AMD EPYC, Intel Xeon).", "single point with r²SCAN, 4 runs (236 to 237 atoms): 360 to 2,004 s each on 32 vCPUs (AMD EPYC, Intel Xeon).", "relaxations with a learned potential, and not DFT (237 atoms): 10 s on one shared H100.", "single point with HSE06, 2 runs (236 to 237 atoms): 259 to 273 s each on one H200.", "single point with LAK (236 atoms): 3,771 s on 32 vCPUs (AMD EPYC).", "single point with LAK (237 atoms): 148 s on one H100.", "single point with PBEsol, 2 runs (236 to 237 atoms): 424 to 616 s each on 32 vCPUs (AMD EPYC)."]}